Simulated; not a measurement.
{"formula": "C8H6N2O", "space_group": "P2_1/c", "property": "orbital make-up of the electronic states", "method": {"name": "r²SCAN+rVV10, with Löwdin's projections of the states", "program": "our DFT code", "known_error": "In our tests on 61 crystals, our DFT code and VASP agreed within 0.05 eV on a centre and 1 point on a share nine times in ten, but another choice of orbitals often changes a share by 10 to 60% of itself, and typically moves a centre by 0.1 eV, or by 0.3 for an early metal's d and 0.7 for a metal's p."}, "notes": ["Our DFT code projects the states on free atoms' orbitals, made orthogonal by Löwdin's method, and our own script averages over energy, so counts and shares are approximate.", "A shell's centre is the mean energy of the middle 80% of its filled states, over all its element's atoms, and its marks are the means around their 10% and 90% points. Its count includes its share of the bonds, so a formally empty shell has one too.", "Energies are from the valence-band top, and states are counted down to −12 eV. A shell may have gaps between its marks, so its centre is a mean and needn't be a level. Weight in a distant band can pull a mark far out, and the centre too.", "The shares of the highest filled and the lowest empty state are means over any states that are degenerate with them. Those within 0.3 eV can differ, since a flatter band nearby can outweigh that state.", "The rest of the states lies in shells that aren't named, such as most elements' outer s, or in no orbital, as between the atoms.", "The remaining notes are on the crystal's structure and ground state.", "In a crystal of molecules, the gap in r²SCAN+rVV10 was typically 35 to 45% narrower than by G₀W₀ in our tests."], "caution": "Some of these results are doubtful; see the notes after them.", "structure": {"cell": {"a": 3.816, "b": 12.139, "c": 13.722, "beta": 88.42}, "sites": [["C", "4e", -0.0138, 0.1529, 0.4108], ["C", "4e", 0.0207, 0.5095, 0.2113], ["C", "4e", 0.071, 0.0457, 0.38], ["C", "4e", 0.1895, 0.7236, 0.1499], ["C", "4e", 0.1984, 0.5801, 0.2732], ["C", "4e", 0.2832, 0.6879, 0.2429], ["C", "4e", 0.3065, 0.5436, 0.3685], ["C", "4e", 0.4661, 0.7438, 0.8093], ["H", "4e", 0.044, 0.5725, 0.7631], ["H", "4e", 0.0649, 0.1812, 0.4819], ["H", "4e", 0.2142, -0.0085, 0.4275], ["H", "4e", 0.2542, 0.6934, 0.6267], ["H", "4e", 0.4324, 0.0972, 0.0107], ["H", "4e", 0.4584, 0.1607, 0.7114], ["O", "4e", 0.2576, 0.0512, 0.9007], ["N", "4e", 0.4418, 0.225, 0.1047], ["N", "4e", 0.475, 0.6211, 0.4223]], "relaxed_in": "r²SCAN+rVV10", "starting_structure": "a measured one from the Crystallography Open Database"}, "values": {"filled_shells": {"C 2p": {"electrons_per_atom": 2.7, "centre_eV": -4.88, "lower_mark_eV": -9.8, "upper_mark_eV": -1.1}, "H 1s": {"electrons_per_atom": 0.7, "centre_eV": -6.0, "lower_mark_eV": -10.2, "upper_mark_eV": -3.0}, "O 2p": {"electrons_per_atom": 4.7, "centre_eV": -2.91, "lower_mark_eV": -6.4, "upper_mark_eV": -0.3}, "N 2p": {"electrons_per_atom": 3.5, "centre_eV": -5.0, "lower_mark_eV": -10.7, "upper_mark_eV": -0.4}}, "shares_within_0.3_eV_of_the_valence_band_top_percent": {"C 2p": 44, "N 2p": 31, "O 2p": 23, "the rest": 2}, "shares_within_0.3_eV_of_the_conduction_band_bottom_percent": {"C 2p": 72, "N 2p": 21, "O 2p": 4, "the rest": 4}, "shares_of_the_highest_filled_state_percent": {"C 2p": 49, "N 2p": 29, "O 2p": 21, "the rest": 1}, "shares_of_the_lowest_empty_state_percent": {"C 2p": 77, "N 2p": 13, "O 2p": 6, "the rest": 4}}, "ground_state": {"method": "r²SCAN+rVV10", "program": "our DFT code", "energy_above_hull_meV_per_atom": 232, "magnetic_order": "none"}, "notes_on_the_results": {"notes": ["What a shell has below the lowest energy that is counted, as in the 2s bands of N, O and F, is left out, so its count can be short. That limit may run through a band here, so the marks and centres of H 1s and N 2p may depend on it.", "The remaining notes are on the crystal's structure and ground state.", "Its volume ends 7% smaller than in the measured structure from which it began. The calculation leaves out thermal and zero-point expansion."]}, "run_times": {"this_property": ["Our DFT code, r²SCAN+rVV10 single point with density of states (68 atoms, 63 k-points, 300-point k-mesh for the density of states): 74 s on 16 vCPUs (AMD EPYC)."]}}